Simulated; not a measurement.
{"formula": "MgTa2Ir3Sb3", "space_group": "Cc", "property": "point defect", "of": {"defect": "Sb vacancy", "site": ["Sb", "4a", 0.2417, 0.0774, 0.7565]}, "method": {"name": "HSE06 supercell at one k-point, with the atoms held where r²SCAN left them after a search in PBEsol, and corrected for its size", "program": "VASP 6.6.1, with our DFT code for the band gap and the permittivities, and pydefect 0.10.1 for the correction"}, "notes": ["This method has missed carriers that trap themselves on low-spin Co in its oxides, so it may miss one on Ir here, and a level near a band edge may in truth be deeper."], "caution": "Some of these results are doubtful; see the notes after them.", "structure": {"cell": {"a": 7.608, "b": 13.17, "c": 7.614, "beta": 109.51}, "sites": [["Mg", "4a", 0, 0.0856, 0], ["Ta", "4a", 0.0027, 0.2517, 0.5052], ["Ta", "4a", 0.0048, 0.4168, 0.0051], ["Ir", "4a", 0.3644, 0.4065, 0.1145], ["Ir", "4a", 0.3721, 0.2402, 0.6373], ["Ir", "4a", 0.3969, 0.0833, 0.1368], ["Sb", "4a", 0.2417, 0.0774, 0.7565], ["Sb", "4a", 0.2508, 0.2468, 0.2578], ["Sb", "4a", 0.2662, 0.4198, 0.7488]], "relaxed_in": "r²SCAN", "starting_structure": "a calculated one from the Open Quantum Materials Database"}, "values": {"host_band_gap_eV": 1.52, "stable_charges": null, "transition_levels": [{"charges": "+1/0", "above_valence_band_eV": null, "below_conduction_band_eV": null}, {"charges": "0/-1", "above_valence_band_eV": null, "below_conduction_band_eV": null}, {"charges": "-1/-2", "above_valence_band_eV": 0.93, "below_conduction_band_eV": 0.59}, {"charges": "-2/-3", "above_valence_band_eV": 1.08, "below_conduction_band_eV": 0.44}]}, "ground_state": {"method": "r²SCAN", "program": "our DFT code", "energy_above_hull_meV_per_atom": 0, "magnetic_order": "none"}, "notes_on_the_results": {"notes": ["Charges from +3 to −3 were calculated, in a supercell of 54 atoms whose images lie 9.8 Å apart. There, at one mean-value k-point, away from Γ, VASP relaxed 19 defect structures with PBEsol, and then, with r²SCAN, the best at each charge that the defect held. A relaxation stops, often at its first step in the second functional, once it is predicted to gain under 4 meV more in the first or 8 meV in the second, and that gain is counted. One that runs out of steps may have up to 50 meV left. The size correction (after Kumagai and Oba) uses a static permittivity of 22 to 23 by axis. Of three sites it is on the one that is lowest at a charge of +1, by 0.02 and 0.14 eV in PBEsol. Its other charges were started only there, and on another site its levels may differ.", "VASP then ran HSE06 on five of the defect's structures and on the perfect cell, with the atoms held. Those are the states that were stable in r²SCAN or might become so, and the hybrid hasn't tested any other charge. The valence-band top is the perfect cell's highest level, moved by r²SCAN's step from its k-point to the true top, and the gap of 1.5 eV is HSE06's by our DFT code. These values leave out spin–orbit coupling, which narrows the ground state's gap by 0.10 eV.", "A carrier is widely spread in the hybrid. In so small a cell its exchange with itself and the size correction then make its level too deep, so that isn't settled. In our tests such acceptors came out 0.15 to 0.35 eV deeper than measured.", "As the Fermi level rises through the gap, the defect's charge seems to go from +1 to 0, then −1, then −2, then −3. (+1/0) isn't settled, and came out 0.44 eV above the valence-band top and 1.08 eV below the conduction-band bottom. (0/−1) isn't settled, and came out 0.62 eV above the valence-band top and 0.90 eV below the conduction-band bottom. (−1/−2) lies 0.93 eV above the valence-band top and 0.59 eV below the conduction-band bottom. (−2/−3) lies 1.08 eV above the valence-band top and 0.44 eV below the conduction-band bottom.", "Counting from the valence-band top, the study from r²SCAN's energies, in the same gap, has (+1/0) at 0.20 eV; (0/−1) at 0.39 eV; (−1/−2) at 0.97 eV; (−2/−3) at 1.14 eV.", "At a charge of +1, its 4 nearest Ir (at first 2.65 to 2.74 Å away) move about 0.05 Å inwards, its 2 nearest Mg (at first 3.02 to 3.07 Å away) move about 0.05 Å inwards, and its 4 nearest Ta (at first 3.09 to 3.20 Å away) move by under 0.05 Å on average. At a charge of 0, with one unpaired electron and 59% of the atoms' spin on four Ta and one Ir, its 4 nearest Ir (at first 2.65 to 2.74 Å away) move by under 0.05 Å on average, its 2 nearest Mg (at first 3.02 to 3.07 Å away) move about 0.05 Å inwards, and its 4 nearest Ta (at first 3.09 to 3.20 Å away) move by under 0.05 Å on average. At a charge of −1, its 4 nearest Ir (at first 2.65 to 2.74 Å away) move by under 0.05 Å on average, its 2 nearest Mg (at first 3.02 to 3.07 Å away) move about 0.1 Å inwards, and its 4 nearest Ta (at first 3.09 to 3.20 Å away) move about 0.05 Å inwards. At a charge of −2, with one unpaired electron and 78% of the atoms' spin on five Ta and two Ir, its 4 nearest Ir (at first 2.65 to 2.74 Å away) move about 0.05 Å outwards, its 2 nearest Mg (at first 3.02 to 3.07 Å away) move about 0.15 Å inwards, and its 4 nearest Ta (at first 3.09 to 3.20 Å away) move about 0.05 Å inwards. At a charge of −3, its 4 nearest Ir (at first 2.65 to 2.74 Å away) move about 0.05 Å outwards, its 2 nearest Mg (at first 3.02 to 3.07 Å away) move about 0.2 Å inwards, and its 4 nearest Ta (at first 3.09 to 3.20 Å away) move about 0.1 Å inwards.", "At a charge of +1 a carrier has a wide orbital, which in so small a cell gains up to 0.12 eV too much by exchange with itself, so it may be bound that much less.", "The study in r²SCAN has these doubts, which the hybrid hasn't tested. A separate search, for the crystal's doping limits, found this defect lower, with a formation energy at the valence-band top of 5.58 eV at a charge of −2, 6.06 eV at −3 and 6.71 eV at −4, though perhaps on another site. So a stable charge or a level may be missing or wrong here.", "In r²SCAN another spin lay about as low at a charge of −3. The hybrid wasn't run with that spin, so such a charge may be more stable than it seems here.", "The charge −2 is stable by only 0.08 eV, which is within this method's error, so it may not be stable at all.", "The remaining notes are on the crystal's structure and ground state.", "Without spin–orbit coupling, a narrow gap in r²SCAN of a compound of Sb, Te, Hg or Tl can be too wide as well as too narrow."], "on_the_method": {"known_error": "This sort of defect wasn't checked systematically, but donors' levels deeper than 0.1 eV were 0.3 eV from measured ones on average, and anion vacancies' 0.5 eV."}}, "run_times": {"this_property": ["Our DFT code, r²SCAN single point (18 atoms, 3×3×3 k-mesh): 22 s on 4 vCPUs (Intel Xeon).", "Our DFT code, HSE06 single point with band energies (18 atoms, 36 k-points, bands at 2 k-points): 4.2 min on 16 vCPUs (Intel Xeon).", "Our DFT code, r²SCAN single point with band energies (18 atoms, 63 k-points, bands at 4 k-points): 38 s on 4 vCPUs (Intel Xeon).", "Our DFT code, r²SCAN DFPT Γ-point phonons, permittivity and Born charges with their ground state (18 atoms, 4×4×4 k-mesh, further k-points of its own for the field's response): 5.5 min on 16 vCPUs (Intel Xeon).", "pydefect, finite-size charge corrections, 27 runs: 2 to 3 s each on 4 vCPUs, summing to 60 s.", "Its runs, timed or not, include those on the perfect crystal, and the semilocal search for the defect's structures."]}}